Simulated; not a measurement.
{"property": "capture of carriers at a defect's level", "host": "β-Si₃N₄", "formula": "Si3N4", "space_group": "P6_3/m", "defect": "B on a site of Si next to C on a site of N", "symbol": "B_Si–C_N", "level": "(+1/0)", "lies_on": "site 1 of N's 2 kinds (3 Si at a mean 1.73 Å in the crystal)", "series": ["Capture at the levels of B_Si–C_N in β-Si₃N₄", "Capture at the (+1/0) level of B_Si in β-Si₃N₄, alone and with a neighbouring defect", "Capture at the (+1/0) level of C_N in β-Si₃N₄, alone and with a neighbouring defect"], "method": "Every value is calculated by DFT, and not measured, in our plane-wave PAW DFT code. Each is under its method's name: the screened hybrid HSE06; DD-r²SCAN, which is r²SCAN with a share of 1/ε∞ = 0.248 of unscreened exact exchange; the middle-range hybrid HISS; or plain r²SCAN, whose gap is too narrow. The cell has 168 sites, on r²SCAN's lattice, with one mean-value k-point and smooth cutoffs centred on 480 eV (HSE06 and HISS) and 510 eV (DD-r²SCAN and r²SCAN). Each charge's start came from a search of many sites, shapes and spins in r²SCAN and HSE06, on an earlier build. HSE06 relaxed those starts. To find two states that a downhill path joins, one charge's structure is then given the other charge and relaxed. Each method relaxed both states at those spins, and followed each along the line through the minima, with closed shells kept unpolarised. Lower electronic states were searched for at both minima's structures, and not at the other points. The points take a looser SCF tolerance than the default, which moved a test's energy by under 0.2 meV. Where the carrier leaves its orbital on the defect, the difference of the two curves is extended as a straight line. Levels have Kumagai and Oba's correction (Phys. Rev. B 89, 195205), and count from that method's own band edges. The ions beyond the cell are added, as a second vibration that a point charge displaces, to the relaxation energies, Huang–Rhys factors, light, barriers and cross-sections. Cross-sections follow Alkauskas, Yan and Van de Walle (Phys. Rev. B 90, 075202), on each method's anharmonic curves. All take HSE06's electron–phonon coupling with the bands within 26 meV of the edge, uncorrected for the cell's charge, and a point charge's Sommerfeld factor at HSE06's harmonic mean mass. That analysis is by our own code. There is no spin–orbit coupling, dispersion term, vibrational entropy or narrowing of the gap by vibrations.", "lab_check": {"result": "This kind missed most of the marks that were set before it was compared with measurements. Only its levels passed. The figures are HSE06's, mostly for Si, Ge and GaN, and no gate oxide or silicon nitride was checked.", "levels": "Passed in HSE06 and DD-r²SCAN, and missed in the other two. 55 of 57 were found, and missed by 0.13 eV on average (10% of the gap), and by up to 0.67. DD-r²SCAN's missed by 0.13, HISS's by 0.18 and r²SCAN's by 0.28. Differences within a host missed by 0.14 eV, which is 90% of their mean size, though those over 0.2 eV had the right sign in 93% of pairs. The only three in oxides (Ga₂O₃ and ZnO) were all about 0.4 eV too shallow (34 to 71% of their depth). HSE06's gaps of GaN and AlN are 8% too narrow, and the other hybrids' 5 to 16% too wide. Oxides' gaps may be further off.", "relaxation_energies": "Missed. 20 were too large by 0.17 eV on average (53% of the measured mean), as an offset and not a factor, and the other hybrids' were larger still. In GaN about 0.07 eV of that comes from how the measured ones are defined. Changes within a host were good to 28%, and those over 0.1 eV had the right sign in 96% of pairs. Ten phonon energies were 37% too low, largely as they leave out the ions beyond the cell.", "light": "Missed. All 16 energies were too low, by 0.45 eV on average (17%; DD-r²SCAN's missed by 12% and HISS's by 11%) and by up to 1.3 in ZnO, though changes over 0.2 eV within a host all had the right sign. Ten widths in GaN were within 11% on average, but their order was unreliable.", "cross_sections": "Missed badly. 30 of 44 got a value. The 16 that release under three times their relaxation energy were off by a median factor of 10, and by up to 10⁵. The other 14 were off by a median factor of about 6,000, and by up to 10¹⁰ or more, nearly all too low, as were all 7 at attractive centres.", "barriers": "Missed. The cross-sections' own had a value for only 11, which missed by 0.02 eV on average, or as much as their size. Of the 16 classical barriers on the curves, 8 were under 0.1 eV, and the rest were 0.12 to 2.3 eV. So a high barrier or a small cross-section here doesn't show that the real capture is slow."}, "known_error": "A random sample, of 69 levels of 25 defects, was repeated in HSE06 in a cell about twice as large, at one k-point. In gaps over 2 eV the levels moved by 0.3% of the gap on average, the relaxation energies by 1.5% of their mean and the barriers by 5% of theirs. In narrower gaps those were 1.3%, 7% and 27%, the last mostly in a few cases. Cross-sections typically moved under twofold, but at worst by over 10⁵ (in Ge). By the later, fuller set of those repeats, about one in nine distances between the minima, and one in seven Huang–Rhys factors, moved by 10% or more. Searching 26 crossings in all coordinates changed their barriers by about 20% of their mean, and lowered 5 by over 0.1 eV. In a small cell, VASP's HSE06 repeated 172 sums of the two relaxation energies to 0.3% of their mean in the wider gaps, and to 0.5% in the narrower. In one more it ended in another electronic state, and was 55% higher. A barrier that rests on an extended curve is rough. Searching 61 defects again, with three times the random moves, found a lower state at 7 of their 183 stable charges (4%).", "definitions": "Q is the mass-weighted distance along the straight line from the higher charge's minimum (x = 0) to the lower's (x = 1). A charge's relaxation energy is its energy at the other's structure above its own minimum. Its phonon energy is from the cell's curvature along Q about that minimum, and its Huang–Rhys factor counts the phonons in its relaxation. A barrier on the curves is the least classical energy at which the two states meet, with the carrier at its band's edge. Tunnelling or a crossing off the line can make a real activation energy far lower, and a repulsive centre's field adds to it. Marcus's is (released − λ)²/4λ, for the mean relaxation energy λ, where the two are within twofold. A capture is inverted if it releases more than the final charge's relaxation energy. Light's energies are vertical ones, between the level and that band's edge. They're given where they lie in the gap and both charges keep the carrier on the defect, and don't show that it glows. A width is at half height, for a Gaussian. It takes one vibration along the line for all those in the cell, and so is narrower than they would give wherever soft and stiff ones both take part. A cross-section is for direct capture by many phonons alone, into one final structure, and is the coefficient over √(3kT/m), with the density-of-states mass. It leaves out capture through excited or hydrogen-like states, other vibrations, Auger capture and light, so a real one can be far larger. The carrier is taken to be in its band, though many oxides trap holes by themselves. A host's atom between the sites, with an empty site beside it, has sometimes just swung aside by about 1 Å, with its bonds whole. A small v is a vacancy.", "notes_with_values_in_HSE06_unless_they_name_another_method": ["Some of these results are doubtful; see the notes after them."], "band_gap_eV": {"HSE06": 5.77, "DD-r²SCAN": 6.95, "HISS": 6.62, "r²SCAN": 4.99}, "level_above_valence_band_eV": {"HSE06": 1.16, "DD-r²SCAN": 1.86, "HISS": 1.81, "r²SCAN": 0.59}, "distance_between_the_minima_u½Å": {"HSE06": 2.95, "DD-r²SCAN": 2.98, "HISS": 3.0, "r²SCAN": 2.95}, "longest_move_of_an_atom_Å": {"HSE06": 0.58, "DD-r²SCAN": 0.58, "HISS": 0.59, "r²SCAN": 0.57}, "part_of_each_relaxation_energy_from_ions_beyond_the_cell_eV": 0.21, "states": [{"charge": 1, "net_spin_μB": 1, "structure_in_HSE06": "One B lies 0.66 Å from a 4-fold site of Si, with 3 N at 1.47 to 1.50 Å. One C lies 0.82 Å from a 3-fold site of N, with 1 N at 1.54 Å and 2 Si at 1.88 Å. Those two atoms are 2.73 Å apart.", "relaxation_is_a_rough_one_from_an_extended_curve_in": "HSE06, DD-r²SCAN and r²SCAN", "relaxation_energy_eV": {"HSE06": 1.82, "DD-r²SCAN": 2.15, "HISS": 2.18, "r²SCAN": 1.75}, "phonon_energy_meV": {"HSE06": 50, "DD-r²SCAN": 53, "HISS": 53, "r²SCAN": 51}, "Huang_Rhys_factor": {"HSE06": 34.0, "DD-r²SCAN": 39.0, "HISS": 39.0, "r²SCAN": 32.0}}, {"charge": 0, "net_spin_μB": 0, "structure_in_HSE06": "One B lies on a 4-fold site of Si, with 3 N at 1.57 to 1.63 Å and 1 C at 1.76 Å. One C lies 0.57 Å from a 3-fold site of N, with 1 N at 1.75 Å, 1 B at 1.76 Å and 2 Si at 1.90 Å. Those two atoms are 1.76 Å apart.", "relaxation_energy_eV": {"HSE06": 1.58, "DD-r²SCAN": 1.61, "HISS": 1.59, "r²SCAN": 1.58}, "phonon_energy_meV": {"HSE06": 71, "DD-r²SCAN": 71, "HISS": 71, "r²SCAN": 71}, "Huang_Rhys_factor": {"HSE06": 21.0, "DD-r²SCAN": 21.0, "HISS": 21.0, "r²SCAN": 21.0}}], "electron_capture": {"reaction": "B_Si–C_N(+1) + e⁻ → B_Si–C_N(0)", "centre": "attractive", "energy_released_eV": {"HSE06": 4.61, "DD-r²SCAN": 5.09, "HISS": 4.81, "r²SCAN": 4.4}, "barrier_on_the_curves_eV": {"HSE06": "not found, as the level stops moving", "DD-r²SCAN": "not found, as the level stops moving", "HISS": "not found, as the level stops moving", "r²SCAN": "not found, as the level stops moving"}, "Marcus's_barrier_eV": {"HSE06": 1.24, "DD-r²SCAN": 1.37, "HISS": 1.14, "r²SCAN": 1.12}, "emitted_light_eV": {"HSE06": 3.03, "DD-r²SCAN": 3.48, "HISS": 3.22, "r²SCAN": 2.82}, "its_width_at_0_K_eV": {"HSE06": 0.49, "DD-r²SCAN": 0.49, "HISS": 0.49, "r²SCAN": 0.49}, "no_cross_section": "The curves give none."}, "hole_capture": {"reaction": "B_Si–C_N(0) + h⁺ → B_Si–C_N(+1)", "centre": "neutral", "energy_released_eV": {"HSE06": 1.16, "DD-r²SCAN": 1.86, "HISS": 1.81, "r²SCAN": 0.59}, "barrier_rests_on_an_extended_curve_in": "HSE06, DD-r²SCAN, HISS and r²SCAN", "barrier_on_the_curves_eV": {"DD-r²SCAN": 0.02, "HISS": 0.05}, "Marcus's_barrier_eV": {"HSE06": 0.04, "DD-r²SCAN": 0.0, "HISS": 0.0, "r²SCAN": 0.17}, "absorbed_light_that_frees_the_carrier_eV": {"HSE06": 2.74, "DD-r²SCAN": 3.47, "HISS": 3.4, "r²SCAN": 2.17}, "direct_multiphonon_cross_section_at_300_K_cm²": {"HSE06": 9e-18, "DD-r²SCAN": 2.1e-16, "HISS": 7.6e-17, "r²SCAN": 4.9e-21}, "its_range_among_the_hybrids_in_decades": 1.4, "in_HSE06": {"coupling_eV_per_u½Å": 0.0044, "coupling_taken_at": "B_Si–C_N(+1)", "Sommerfeld_factor_at_300_K": 1.0, "coefficient_at_300_K_cm³_per_s": 1e-10, "cross_section_cm²": {"150 K": 6.4e-18, "450 K": 1.4e-17}, "its_activation_energy_near_300_K_eV": 0.03}}, "agreement_between_methods": {"the_level_lies": {"in the gap's lower half": "HSE06, DD-r²SCAN, HISS and r²SCAN"}, "the_electron's_capture_is": {"inverted": "HSE06, DD-r²SCAN, HISS and r²SCAN"}, "the_hole's_capture_is": {"not inverted": "HSE06, DD-r²SCAN, HISS and r²SCAN"}, "range_of_λ_among_the_hybrids_as_percent_of_its_mean": 10}, "atoms_in_HSE06": {"orbital_that_takes_the_carrier": "By Löwdin's projections at x = 0.4 and one k-point, which can make like atoms differ, it has 59% on C1 (mostly p), 6% on N1 (mostly p) and 6% on B1 (mostly p), and 1% on the half of the atoms that is furthest from the defect.", "bonds_and_near_distances_that_change_most_Å_from_+1_to_0": ["B1–C1 2.725 → 1.762", "N4–C1 1.537 → 1.750", "N2–B1 1.488 → 1.627", "N1–B1 1.472 → 1.609", "N3–B1 1.499 → 1.569", "Si3–N4 1.915 → 1.869"], "columns": "atom | place at x = 0, in Å from the defect's middle | move to x = 1, in Å | moments at x = 0 and 1, in μB | Bader charges likewise", "nearest_atoms": ["B1 | 1.17 0.56 -0.41 | -0.49 -0.28 0.13 | 0.02 0.00 | 2.28 2.15", "C1 | -1.17 -0.56 0.41 | 0.31 0.14 -0.24 | 0.60 0.00 | -1.14 -1.68", "N1 | 0.53 1.88 -0.39 | -0.06 -0.01 0.03 | 0.03 0.00 | -2.34 -2.33", "N2 | 1.52 -0.09 -1.70 | -0.15 -0.13 0.03 | 0.01 0.00 | -2.34 -2.31", "N3 | 1.56 -0.07 0.90 | -0.02 -0.05 0.08 | 0.02 0.00 | -2.34 -2.34", "N4 | -1.02 -0.49 1.94 | 0.06 0.03 -0.02 | 0.04 0.00 | -1.94 -1.98", "Si1 | -2.45 0.63 -0.30 | 0.08 -0.02 -0.04 | 0.05 0.00 | 3.12 3.10", "Si2 | -1.17 -2.31 -0.29 | 0.02 0.07 -0.03 | 0.04 0.00 | 3.12 3.10", "Si3 | 0.69 0.27 2.35 | 0.01 -0.01 0.04 | 0.03 0.00 | 3.15 3.16"]}, "curves_in_HSE06": {"columns": "x | Q in u½Å | the cell's energy in eV above its own minimum, of B_Si–C_N(+1) | of B_Si–C_N(0). Brackets mark a point that the curve leaves out, as one charge's electrons are changing their state there or before it, and a dash one that wasn't obtained.", "points": ["-0.96 | -2.83 | 2.594 | 4.818", "-0.71 | -2.08 | 1.400 | 3.513", "-0.47 | -1.38 | 0.607 | 2.562", "-0.24 | -0.72 | 0.160 | 1.894", "0.00 | 0.00 | 0.000 | 1.371", "0.20 | 0.59 | 0.098 | 1.033", "0.40 | 1.18 | 0.361 | 0.724", "0.60 | 1.77 | 0.730 | 0.419", "0.80 | 2.36 | 1.130 | 0.140", "1.00 | 2.95 | (1.329) | 0.000", "1.22 | 3.59 | (1.637) | 0.323", "1.29 | 3.79 | (1.936) | 0.626", "1.39 | 4.11 | (2.761) | 1.458", "1.49 | 4.39 | (3.974) | 2.679"]}, "host_crystal": {"primitive_cell_Å": ["0.0000 0.0000 -2.9061", "3.8027 -6.5865 0.0000", "-7.6055 0.0000 0.0000"], "supercell_matrix": [[0, 2, 1], [0, 1, -1], [-4, -1, 0]], "nearest_image_Å": 13.2, "means_over_directions_in_r²SCAN": {"optical_permittivity": 4.02, "static_permittivity": 7.75, "mean_longitudinal_optical_phonon_meV": 130}, "masses_of_one_band_and_valley_in_HSE06": {"electron": {"density_of_states": 0.71, "harmonic_mean": 0.47}, "hole": {"density_of_states": 1.0, "harmonic_mean": 0.96}}}, "notes_on_the_results": {"notes_with_values_in_HSE06_unless_they_name_another_method": ["In HSE06, DD-r²SCAN, HISS and r²SCAN the level stops moving along the line before it reaches the conduction band. An excited state, which an extended curve may follow, or other motions could still take it there, so this doesn't show that electrons are captured slowly.", "In HISS the carrier changes its orbital on the defect between the minima. The curves keep to one orbital, so barriers beyond that change are less sure."]}, "run_times": ["HSE06 relaxation and search for lower electronic states in our DFT code, 3 runs (168 atoms): 17 to 18 s each on one H100.", "HSE06 in our DFT code: both charges' relaxations, the points of both curves, and the searches for lower electronic states (168 atoms): 144 s on one H100.", "HSE06 relaxation of the perfect supercell, and band edges in the primitive cell, in our DFT code (168 atoms): 27 s on one H200.", "HSE06 electron–phonon couplings with the band edges in our DFT code (168 atoms): 67 s on one H100.", "DD-r²SCAN in our DFT code: both charges' relaxations, the points of both curves, and the searches for lower electronic states (168 atoms): 233 s on one H100.", "DD-r²SCAN relaxation of the perfect supercell, and band edges in the primitive cell, in our DFT code (168 atoms): 17 s on one H200.", "HISS in our DFT code: both charges' relaxations, the points of both curves, and the searches for lower electronic states (168 atoms): 206 s on one H100.", "HISS relaxation of the perfect supercell, and band edges in the primitive cell, in our DFT code (168 atoms): 37 s on one H200.", "r²SCAN in our DFT code: both charges' relaxations, the points of both curves, and the searches for lower electronic states (168 atoms): 533 s on 32 vCPUs (AMD EPYC 9755).", "r²SCAN relaxation of the perfect supercell, and band edges in the primitive cell, in our DFT code (168 atoms): 12 s on 32 vCPUs (AMD EPYC)."]}